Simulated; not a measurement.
{"formula": "Sc2FeCoGa4", "space_group": "Pm", "property": "relaxed structure and formation energy", "method": {"name": "r²SCAN", "program": "dft", "known_error": "On magnetic metals in our tests, it missed measured formation enthalpies by 0.08 eV per atom and volumes by 2% on average. Its competing phases and elements may have used any of our builds. Put on one zero, their energies agreed within 0.13 meV per atom in nine of ten, but about one magnetic run in fifty ended in another state."}, "notes": ["A learned potential took the relaxation's first steps, and DFT finished it. No distortion of lower symmetry was looked for, except any that an order of spins or orbitals brings, so the crystal may be unstable against one.", "The hull is built from a list of measured and predicted phases of these elements, in the same method. Most of those were relaxed by a learned potential and then loosely by DFT, which in a few left the potential's cell as it was.", "In our tests the cohesive energies of 22 transition metals missed by 0.4 eV per atom on average, and a compound carries its elements' errors in proportion.", "The states at the Fermi level are averaged over about 0.1 eV.", "A label such as Sc1 counts that element's sites, in the structure's order.", "Our list of phases has no other structure of this formula, so none was compared.", "r²SCAN puts the magnetic metals Cr, Fe and Co too low in energy beside many of their compounds, so one that has been made can seem unstable, most of all where that element is among its competing phases. In our tests, the formation energies of CoSb, Co₂P, Zr₂Co, HfCo₂, FeGe, FeSi and Cr₃Si lay about 0.1 to 0.2 eV per atom above measured ones, but those of Pt's alloys with Cr or Fe (CrPt₃, FePt, FePt₃ and Fe₃Pt) lay about as far below.", "r²SCAN can give a metal moments that are too large, or that the real one lacks, and can choose the wrong order."], "caution": "Some of these results are doubtful; see the notes after them.", "structure": {"cell": {"a": 4.129, "b": 6.259, "c": 5.208, "beta": 110.87}, "sites": [["Sc", "1a", 0, 0, 0], ["Sc", "1b", 0.144, 0.5, 0.3103], ["Fe", "1a", 0.2526, 0, 0.5739], ["Co", "1b", 0.9038, 0.5, 0.7519], ["Ga", "2c", 0.4613, 0.3025, 0.8954], ["Ga", "2c", 0.6923, 0.2023, 0.4286]], "relaxed_in": "r²SCAN", "before_relaxation": {"source": "a calculated one from the Open Quantum Materials Database", "space_group": "Amm2", "cell": {"a": 6.512, "b": 4.033, "c": 9.598}, "sites": [["Sc", "2a", 0, 0, 0], ["Sc", "2b", 0.5, 0, 0.148], ["Fe", "2a", 0, 0, 0.2815], ["Co", "2b", 0.5, 0, 0.8697], ["Ga", "4c", 0.2014, 0, 0.7124], ["Ga", "4c", 0.303, 0, 0.4357]]}}, "values": {"formation_energy_eV_per_atom": -0.446, "energy_above_hull_meV_per_atom": 90, "cohesive_energy_eV_per_atom": 4.05, "band_gap_eV": 0.0, "states_at_fermi_level_per_eV_per_atom": 0.43, "unenhanced_sommerfeld_coefficient_mJ_per_K2_per_mol_of_atoms": 1.01, "density_g_per_cm3": 6.38, "volume_Å3_per_atom": 15.72, "magnetic_order": "antiferromagnetic", "kind_of_order_is_decided_in_this_method": true, "net_moment_μB_per_formula_unit": 0.0, "dimensions_of_bonding": 3, "is_polar": true, "nearest_neighbours_Å": {"Co–Ga": 2.45, "Fe–Ga": 2.47, "Sc–Co": 2.72, "Sc–Fe": 2.77}, "neighbours": {"Sc1": "3 Fe (1 at 2.77, 1 at 2.79 and 1 at 3.09 Å), 10 Ga at 2.82 to 3.20 Å, 2 Co at 3.36 Å and 2 Sc at 3.47 Å", "Sc2": "3 Co (1 at 2.72, 1 at 2.81 and 1 at 3.16 Å), 10 Ga at 2.83 to 3.15 Å, 2 Fe at 3.38 Å and 2 Sc at 3.47 Å", "Fe": "6 Ga (2 at 2.47, 2 at 2.51 and 2 at 2.54 Å) and 3 Sc (1 at 2.77, 1 at 2.79 and 1 at 3.09 Å)", "Co": "6 Ga (2 at 2.45, 2 at 2.48 and 2 at 2.53 Å) and 3 Sc (1 at 2.72, 1 at 2.81 and 1 at 3.16 Å)", "Ga1": "1 Fe at 2.47 Å, 3 Ga (1 at 2.47, 1 at 2.67 and 1 at 2.98 Å), 2 Co at 2.48 and 2.53 Å and 5 Sc at 2.82 to 3.15 Å", "Ga2": "1 Co at 2.45 Å, 2 Fe at 2.51 and 2.54 Å, 3 Ga (1 at 2.53, 1 at 2.67 and 1 at 2.98 Å) and 5 Sc at 2.83 to 3.20 Å"}, "shortest_distances_of_other_pairs_Å": {"Fe–Co": 3.7}, "lowest_mixture_of_other_formulas": [{"formula": "Sc3CoGa5", "space_group": "P-62m", "share_of_atoms": 0.703, "formation_energy_eV_per_atom": -0.651, "structure_is_by_analogy": true}, {"formula": "ScFe6Ga6", "space_group": "Immm", "share_of_atoms": 0.203, "formation_energy_eV_per_atom": -0.275, "structure_is_from": "the Materials Project"}, {"formula": "Fe2Co3Ga", "space_group": "P-3m1", "share_of_atoms": 0.094, "formation_energy_eV_per_atom": -0.25, "structure_is_from": "Alexandria"}], "energy_above_that_mixture_meV_per_atom": 90}, "notes_on_the_results": {"notes": ["The crystal's relaxation began in space group Amm2 with 8 atoms in the primitive cell, and didn't keep that symmetry.", "The formation energy is relative to hcp Sc (ferromagnetic in r²SCAN, unlike the real metal; the moments lower that metal by about 40 meV per Sc atom), ferromagnetic bcc Fe, ferromagnetic fcc Co (lower in r²SCAN than its usual form) and α-Ga.", "Against the structure on which the magnetic orders were first compared, the lowest one's relaxation strains the crystal by up to 3.8% and shifts atoms by up to 0.13 Å."]}, "run_times": {"relaxation_and_ground_state": ["The learned potential PET-OMat, first guess at the structure, which DFT may not use (8 atoms): 8 s on 4 vCPUs (AMD EPYC).", "r²SCAN single point, 10 runs (8 atoms): from 14 s (300 k-points, light settings) to 41 s (384 k-points, spin-polarised, light settings) on 4 vCPUs (AMD EPYC), summing to 4.5 min.", "r²SCAN single point, 18 runs (spin-polarised): from 19 s (16 atoms, 144 k-points, light settings) to 1.7 min (32 atoms, 80 k-points, light settings) on 16 vCPUs (AMD EPYC), summing to 14 min.", "r²SCAN relaxation, 7 runs (spin-polarised): from 24 s (8 atoms, 288 k-points, 6 steps) to 2.1 min (16 atoms, 175 k-points, 9 steps) on 16 vCPUs (AMD EPYC), summing to 8.2 min.", "r²SCAN single point with band energies (16 atoms, 400 k-points, bands at 273 k-points, spin-polarised): 1.8 min on 16 vCPUs (AMD EPYC).", "Together these used 6.6 vCPU-hours."]}}